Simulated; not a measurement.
{"formula": "Ti2Cu2Au", "space_group": "P4/mbm", "property": "relaxed structure and formation energy", "method": {"name": "r²SCAN", "program": "our DFT code", "known_error": "On alloys and other crystals with few anions or none in our tests, it missed measured formation enthalpies by 0.05 eV per atom and volumes by 1.5% on average. Its competing phases and elements may have used any of our builds. Put on one zero, their energies agreed within 0.13 meV per atom in nine of ten, but about one magnetic run in fifty ended in another state."}, "notes": ["A learned potential took the relaxation's first steps, and DFT finished it. No distortion of lower symmetry was looked for, except any that an order of spins or orbitals brings, so the crystal may be unstable against one.", "The values with spin–orbit coupling rest on a further run, with no atom moved. All the others leave it out. In our tests on six compounds, our DFT code and VASP differed by 0.01 eV per atom on average in the coupling's effect on the formation energy.", "The hull is built from a list of measured and predicted phases of these elements, in the same method. Most of those were relaxed by a learned potential and then loosely by DFT, which in a few left the potential's cell as it was.", "In our tests the cohesive energies of 22 transition metals missed by 0.4 eV per atom on average, and a compound carries its elements' errors in proportion.", "The states at the Fermi level are averaged over about 0.1 eV.", "The formation energy is relative to ω-Ti (lower in r²SCAN than its usual form), fcc Cu and fcc Au.", "Our list of phases has no other structure of this formula, so none was compared."], "values": {"formation_energy_eV_per_atom": -0.187, "energy_above_hull_meV_per_atom": 81, "cohesive_energy_eV_per_atom": 4.3, "band_gap_eV": 0.0, "states_at_fermi_level_per_eV_per_atom": 0.96, "unenhanced_sommerfeld_coefficient_mJ_per_K2_per_mol_of_atoms": 2.27, "density_g_per_cm3": 9.46, "volume_Å3_per_atom": 14.74, "magnetic_order": "none", "formation_energy_with_spin_orbit_eV_per_atom": -0.204, "band_gap_with_spin_orbit_eV": 0.0, "states_at_fermi_level_with_spin_orbit_per_eV_per_atom": 0.98, "dimensions_of_bonding": 3, "is_polar": false, "nearest_neighbours_Å": {"Cu–Cu": 2.41, "Ti–Cu": 2.53, "Cu–Au": 2.64}, "neighbours": {"Ti": "6 Cu (2 at 2.53 and 4 at 2.59 Å), 4 Au at 2.98 Å and 3 Ti (1 at 3.20 and 2 at 3.29 Å)", "Cu": "1 Cu at 2.41 Å, 6 Ti (2 at 2.53 and 4 at 2.59 Å) and 2 Au at 2.64 Å", "Au": "4 Cu at 2.64 Å, 8 Ti at 2.98 Å and 2 Au at 3.29 Å"}, "lowest_mixture_of_other_formulas": [{"formula": "TiCu2", "space_group": "Cmcm", "share_of_atoms": 0.6, "formation_energy_eV_per_atom": -0.129, "structure_is_from": "the Materials Project"}, {"formula": "TiAu", "space_group": "Pmma", "share_of_atoms": 0.4, "formation_energy_eV_per_atom": -0.478, "structure_is_from": "the Materials Project"}], "energy_above_that_mixture_meV_per_atom": 81}, "structure": {"cell": {"a": 6.695, "c": 3.288}, "sites": [["Ti", "4g", 0.1692, 0.6692, 0], ["Cu", "4h", 0.3728, 0.8728, 0.5], ["Au", "2b", 0, 0, 0.5]], "relaxed_in": "r²SCAN", "before_relaxation": {"source": "a calculated one from the Alexandria database", "space_group": "P4/mbm", "cell": {"a": 6.765, "c": 3.31}, "sites": [["Ti", "4g", 0.1693, 0.6693, 0], ["Cu", "4h", 0.3729, 0.8729, 0.5], ["Au", "2b", 0, 0, 0.5]]}}, "notes_on_the_results": {"notes": ["No lower state came from starting with parallel or opposed spins."]}, "run_times": {"relaxation_and_ground_state": ["The learned potential PET-MAD, first guess at the structure, which DFT may not use (10 atoms): 23 s on 4 vCPUs (Intel Xeon).", "Our DFT code, r²SCAN single point, 16 runs: from 17 s (10 atoms, 72 k-points, spin-polarised) to 2.0 min (20 atoms, 108 k-points, spin-polarised, light settings) on 4 vCPUs (Intel Xeon), summing to 12 min.", "Our DFT code, r²SCAN single point, 5 runs (spin-polarised, light settings): from 8 s (20 atoms, 108 k-points) to 30 s (40 atoms, 75 k-points) on 16 vCPUs (AMD EPYC), summing to 72 s.", "Our DFT code, r²SCAN relaxation, 6 runs (spin-polarised): from 9 s (10 atoms, 252 k-points, 5 steps) to 4.0 min (40 atoms, 64 k-points, 7 steps) on 16 vCPUs, summing to 7.1 min.", "Our DFT code, r²SCAN relaxation (10 atoms, 252 k-points, 6 steps): 50 s on 4 vCPUs (Intel Xeon).", "Our DFT code, r²SCAN single point (20 atoms, 108 k-points, spin-polarised, light settings): 8.2 min on 4 vCPUs (Intel Xeon).", "Our DFT code, r²SCAN single point, 2 runs (20 atoms, 108 k-points, spin-polarised, light settings): 1.8 to 2.0 min each on 16 vCPUs (AMD EPYC).", "Our DFT code, r²SCAN single point with band energies (10 atoms, 300 k-points, bands at 168 k-points): 15 s on 16 vCPUs (Intel Xeon).", "Our DFT code, r²SCAN single point with density of states (10 atoms, 108 k-points, 864-point k-mesh for the density of states): 27 s on 4 vCPUs (Intel Xeon).", "Our DFT code, r²SCAN+SOC single point with density of states (10 atoms, 108 k-points, 864-point k-mesh for the density of states): 11 s on 16 vCPUs (AMD EPYC).", "Together these used 4.8 vCPU-hours."]}}